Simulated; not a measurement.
{"formula": "SrAg2O4", "space_group": "I4_1/a", "property": "Seebeck coefficient against doping and temperature", "of": {"carriers": "electrons"}, "method": {"name": "Boltzmann equation at a constant relaxation time, on HSE06's bands with spin–orbit coupling, as our own script fitted them to its levels and r²SCAN's", "program": "The DFT code and BoltzTraP2 26.3.1", "known_error": "In our only tests with gaps over 1 eV in r²SCAN, on three oxides and TiCoSb, whose gaps reach 2.2 eV, it fell short of all 14 measured coefficients, typically by a third."}, "notes": ["BoltzTraP2 interpolated the bands from 106 k-points that symmetry leaves distinct, and misses further points near the edges by about 3 meV.", "Each mass is that of one parabolic band with as many electrons and the same conductivity or Seebeck coefficient.", "The values without an axis are for grains of all orientations side by side.", "While one sign of carrier conducts, the coefficient depends on how the relaxation time changes with energy, and not on its length. The second set of values has scattering in proportion to the density of states, which in doped crystals missed measurements by more, nearly always falling short, and sometimes had the wrong sign.", "The highest power factor is sought among the dopings of 10¹⁷ to 10²¹ per cm³ that give the coefficient the carriers' own sign, and leave the Fermi level within 0.5 eV of the gap.", "Doping only moves the Fermi level in the static crystal's bands, which is crude at 10²¹ per cm³. Phonon drag and polarons are left out, and whether the crystal can be so doped or so heated isn't calculated.", "The remaining notes are on the crystal's structure and ground state.", "In our tests on oxides and fluorides of Cu or Ag that is beyond divalent, the gap in r²SCAN was typically 45 to 65% narrower than HSE06's, which may itself be too wide."], "caution": "Some of these results are doubtful; see the notes after them.", "structure": {"origin_choice": 2, "cell": {"a": 6.143, "c": 10.2}, "sites": [["Ag", "8c", 0, 0, 0], ["Sr", "4b", 0, 0.25, 0.625], ["O", "16f", 0.1436, 0.0315, 0.8248]], "relaxed_in": "r²SCAN", "starting_structure": "a calculated one from the Open Quantum Materials Database"}, "values": {"net_doping_per_cm3": [1e+18, 1e+19, 1e+20, 1e+21], "seebeck_coefficient_microvolt_per_K": {"300 K": [-626, -428, -232, -74], "600 K": [-704, -506, -309, -125], "900 K": [-745, -546, -349, -156]}, "seebeck_coefficient_with_scattering_by_density_of_states_microvolt_per_K": {"300 K": [-590, -392, -199, -45], "600 K": [-661, -463, -266, -82], "900 K": [-701, -503, -305, -112]}, "seebeck_coefficient_by_axis_microvolt_per_K": {"a": {"300 K": [-621, -422, -227, -67], "600 K": [-693, -495, -298, -111], "900 K": [-731, -532, -334, -140]}, "c": {"300 K": [-657, -459, -263, -101], "600 K": [-747, -549, -351, -164], "900 K": [-788, -589, -391, -194]}}, "conductivity_over_relaxation_time_1e18_per_ohm_m_s": {"300 K": [0.011, 0.11, 1.1, 11], "600 K": [0.011, 0.11, 1.1, 9.7], "900 K": [0.0093, 0.093, 0.92, 8.3]}, "conductivity_over_relaxation_time_by_axis_1e18_per_ohm_m_s": {"a": {"300 K": [0.015, 0.15, 1.4, 12], "600 K": [0.013, 0.13, 1.3, 11], "900 K": [0.01, 0.1, 1.0, 8.8]}, "c": {"300 K": [0.0052, 0.052, 0.55, 7.1], "600 K": [0.0065, 0.065, 0.67, 7.6], "900 K": [0.0069, 0.07, 0.7, 7.2]}}, "fermi_level_above_the_conduction_band_bottom_eV": {"300 K": [-0.13, -0.07, 0.0, 0.12], "600 K": [-0.3, -0.19, -0.06, 0.1], "900 K": [-0.51, -0.33, -0.15, 0.07]}, "conductivity_mass_in_electron_masses": {"300 K": [2.5, 2.5, 2.5, 2.6], "600 K": [2.6, 2.6, 2.7, 2.9], "900 K": [3.0, 3.0, 3.1, 3.4]}, "seebeck_mass_in_electron_masses": {"300 K": [2.8, 2.8, 2.7, 2.6], "600 K": [2.6, 2.6, 2.5, 2.4], "900 K": [2.3, 2.3, 2.3, 2.2]}, "highest_power_factor_over_relaxation_time_1e10_W_per_m_K2_s": {"300 K": 7.3, "600 K": 16, "900 K": 21}, "doping_at_that_power_factor_per_cm3": {"300 K": 3e+20, "600 K": 6e+20, "900 K": 7e+20}, "seebeck_coefficient_at_that_power_factor_microvolt_per_K": {"300 K": -148, "600 K": -162, "900 K": -181}, "gap_of_these_bands_eV": 2.47}, "ground_state": {"method": "r²SCAN", "program": "dft", "energy_above_hull_meV_per_atom": 0, "magnetic_order": "none"}, "notes_on_the_results": {"notes": ["The bands are r²SCAN's, corrected by a fit to HSE06's own levels at 48 k-points. Near the edges the fit misses a point that is left out of it by about 11 meV, on average.", "The bands have a gap of 2.47 eV, against a gap of 1.32 eV in r²SCAN with spin–orbit coupling.", "Within 0.3 eV of their bottom, the conduction bands have minima at Γ (one valley). Near the valence band's top the fit misses one of HSE06's own levels by 52 meV."]}, "run_times": {"this_property": ["r²SCAN+SOC single point with band energies, 5 runs (14 atoms, 4×4×4 k-mesh): from 7 s (bands at 6 k-points) to 31 s (bands at 93 k-points) on 16 vCPUs, summing to 1.7 min.", "Gaussian-process model of a hybrid's correction to the bands, 4 runs: 2 to 3 s each on 4 vCPUs (AMD EPYC), summing to 9 s.", "HSE06+SOC single point with band energies, 4 runs (14 atoms, 3×3×3 k-mesh, light settings): from 54 s (bands at 12 k-points) to 92 s (bands at 9 k-points) on 16 vCPUs, summing to 4.8 min.", "BoltzTraP2, band interpolation and Boltzmann transport (14 atoms, 18 bands, 106 irreducible k-points): 9 s on 4 vCPUs (AMD EPYC).", "BoltzTraP2, band interpolation and search for valleys (14 atoms, 18 bands, 106 irreducible k-points): 3 s on 4 vCPUs (AMD EPYC).", "Together these used 1.8 vCPU-hours."]}}